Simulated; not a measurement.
{"material": "Si₀.₅₉₃₇₅Ge₀.₄₀₆₂₅/Si₀.₂₅Ge₀.₇₅ on Si(001)", "family": "junctions of silicon, germanium and tin", "design": {"substrate": "Si", "face": "001", "first": "Si0.59375Ge0.40625", "second": "Si0.25Ge0.75"}, "junction": "Si₀.₅₉₃₇₅Ge₀.₄₀₆₂₅/Si₀.₂₅Ge₀.₇₅ on Si(001)", "substrate": "Si", "face": "001", "method": "VASP. Each layer is strained to the substrate's lattice and relaxed in r²SCAN+rVV10. Its band edges are HSE06's, plus the shift that spin–orbit coupling gives the valence edge in r²SCAN. A superlattice of the two, relaxed in r²SCAN, lines them up. An alloy's conduction edge is the centre of its lowest unfolded valley. Its valence edge comes from the centre of its cell's three top levels, split again by the standard three-band formula, with its parents' calculated splitting under this strain and the cell's own strength of spin–orbit coupling.", "check_against_measurements": {"summary": "Against 19 measured junctions on (001), the barrier for holes missed by 0.10 eV on average, which passed narrowly. Most were measured by only one laboratory each, 17 have pure silicon as one side, and only three differ in tin, by up to 10%. The four barriers for electrons all join silicon to alloys with at most 35% germanium, so those in germanium-rich or tin alloys are unchecked, as are junctions of germanium with its tin alloys, the (110) face and the gaps.", "properties": {"barrier for holes": {"bar": "met", "least_change_taken_as_resolved": "0.2 eV"}, "barrier for electrons": {"bar": "missed, with only four measured junctions against the six needed, though those were 0.05 eV off on average", "least_change_taken_as_resolved": "0.2 eV"}}}, "limits": "The atoms are at rest and the interfaces abrupt. Each layer is taken as coherent and uniform, whether or not it could be grown so. This method's gaps are mostly too small, by up to about 0.3 eV in cubic III–V compounds, 0.5 in cubic II–VI ones and 0.9 in ZnO, so it can close a narrow gap that is really open. Against the centre of the top levels in cells of 256 atoms, in r²SCAN without spin–orbit coupling, an alloy's valence edge was mostly within 0.04 eV, but up to 0.12 too low in alloys of very unlike anions, whose highest, partly localised level lay up to 0.18 above it. The small cell also mixes the valleys, so the conduction edge can lie 0.3 eV above the cell's lowest level, and is then uncertain by about 0.1.", "definition": "A barrier is the step in energy that a carrier meets in passing from the first layer into the second, as the mean of the superlattice's two interfaces. For electrons it is the second layer's conduction edge less the first's, and for holes the first layer's valence edge less the second's.", "barriers_eV": {"HSE06": {"electrons": 0.137, "holes": -0.334}, "HSE06 with spin–orbit coupling": {"electrons": 0.137, "holes": -0.36}}, "alignment_as_calculated": "of type II, with electrons in the first layer and holes in the second, whose edges lie 0.47 eV apart, though its smaller barrier is near enough to zero for the method's error to change the type", "first_layer": {"material": "Si0.59375Ge0.40625", "cell": "one special quasirandom structure of 32 atoms", "unstrained_a_by_Vegards_law_A": 5.521, "mean_strain_in_plane_percent": -1.61, "strain_along_growth_axis_percent": 0.97, "mean_tensile_stress_in_plane_GPa": -2.6, "mean_bond_lengths_A": {"Ge–Ge": 2.417, "Si–Ge": 2.381, "Si–Si": 2.343}, "band_gap_eV": {"HSE06": 0.883, "HSE06 with spin–orbit coupling": 0.831}, "HSE06_valleys_above_conduction_edge_eV": {"Δ": [0.0, 0.0, 0.21], "X": [0.14, 0.13, 0.3], "L": [0.71, 0.7, 0.72, 0.7], "Γ": [2.03]}, "splitting_of_top_two_valence_bands_from_its_parents_under_this_strain_eV": 0.078, "small_cells_own_highest_level_above_the_valence_edge_eV": 0.005, "structure_before_relaxing": {"cell_A": [[7.682, 0.0, 0.0], [0.0, 7.682, 0.0], [0.0, 0.0, 11.212]], "symbols": ["Ge", "Si", "Si", "Si", "Ge", "Ge", "Si", "Si", "Ge", "Si", "Si", "Si", "Si", "Si", "Si", "Ge", "Ge", "Si", "Ge", "Si", "Si", "Ge", "Ge", "Ge", "Si", "Si", "Si", "Ge", "Si", "Ge", "Ge", "Si"], "positions_A": [[0.0, 0.0, 0.701], [1.92, 0.0, 2.102], [1.92, 1.92, 3.504], [0.0, 1.92, 4.905], [0.0, 0.0, 6.307], [1.92, 0.0, 7.708], [1.92, 1.92, 9.11], [0.0, 1.92, 10.511], [0.0, 3.841, 0.701], [1.92, 3.841, 2.102], [1.92, 5.762, 3.504], [0.0, 5.762, 4.905], [0.0, 3.841, 6.307], [1.92, 3.841, 7.708], [1.92, 5.762, 9.11], [0.0, 5.762, 10.511], [3.841, 0.0, 0.701], [5.762, 0.0, 2.102], [5.762, 1.92, 3.504], [3.841, 1.92, 4.905], [3.841, 0.0, 6.307], [5.762, 0.0, 7.708], [5.762, 1.92, 9.11], [3.841, 1.92, 10.511], [3.841, 3.841, 0.701], [5.762, 3.841, 2.102], [5.762, 5.762, 3.504], [3.841, 5.762, 4.905], [3.841, 3.841, 6.307], [5.762, 3.841, 7.708], [5.762, 5.762, 9.11], [3.841, 5.762, 10.511]]}, "structure_after_relaxing": {"cell_A": [[7.682, 0.0, 0.0], [0.0, 7.682, 0.0], [0.0, 0.0, 11.149]], "symbols": ["Ge", "Si", "Si", "Si", "Ge", "Ge", "Si", "Si", "Ge", "Si", "Si", "Si", "Si", "Si", "Si", "Ge", "Ge", "Si", "Ge", "Si", "Si", "Ge", "Ge", "Ge", "Si", "Si", "Si", "Ge", "Si", "Ge", "Ge", "Si"], "positions_A": [[0.014, 0.027, 0.723], [1.917, 0.003, 2.146], [1.931, 1.929, 3.489], [0.032, 1.952, 4.861], [0.014, -0.008, 6.217], [1.946, -0.0, 7.685], [1.9, 1.952, 9.054], [0.029, 1.926, 10.448], [0.01, 3.816, 0.728], [1.944, 3.839, 2.12], [1.901, 5.755, 3.468], [0.009, 5.729, 4.84], [0.038, 3.848, 6.24], [1.918, 3.84, 7.656], [1.952, 5.729, 9.048], [0.033, 5.758, 10.441], [3.827, -0.031, 0.729], [5.766, -0.02, 2.115], [5.751, 1.931, 3.496], [3.809, 1.925, 4.889], [3.826, 0.025, 6.242], [5.736, 0.004, 7.631], [5.784, 1.929, 9.075], [3.81, 1.953, 10.476], [3.83, 3.869, 0.733], [5.737, 3.861, 2.09], [5.782, 5.75, 3.474], [3.834, 5.758, 4.868], [3.805, 3.818, 6.262], [5.765, 3.837, 7.603], [5.727, 5.752, 9.068], [3.807, 5.729, 10.469]]}}, "second_layer": {"material": "Si0.25Ge0.75", "cell": "one special quasirandom structure of 32 atoms", "unstrained_a_by_Vegards_law_A": 5.596, "mean_strain_in_plane_percent": -2.93, "strain_along_growth_axis_percent": 1.95, "mean_tensile_stress_in_plane_GPa": -4.8, "mean_bond_lengths_A": {"Ge–Ge": 2.411, "Si–Ge": 2.374, "Si–Si": 2.339}, "band_gap_eV": {"HSE06": 0.687, "HSE06 with spin–orbit coupling": 0.608}, "HSE06_valleys_above_conduction_edge_eV": {"Δ": [0.0, 0.0, 0.44], "X": [0.15, 0.14, 0.52], "L": [0.36, 0.37, 0.36, 0.37], "Γ": [1.23]}, "splitting_of_top_two_valence_bands_from_its_parents_under_this_strain_eV": 0.127, "small_cells_own_highest_level_above_the_valence_edge_eV": -0.001, "structure_before_relaxing": {"cell_A": [[7.682, 0.0, 0.0], [0.0, 7.682, 0.0], [0.0, 0.0, 11.509]], "symbols": ["Ge", "Ge", "Ge", "Ge", "Si", "Ge", "Ge", "Ge", "Ge", "Ge", "Ge", "Ge", "Si", "Si", "Ge", "Ge", "Ge", "Ge", "Ge", "Si", "Ge", "Ge", "Ge", "Ge", "Ge", "Ge", "Si", "Ge", "Si", "Ge", "Si", "Si"], "positions_A": [[0.0, 0.0, 0.719], [1.92, 0.0, 2.158], [1.92, 1.92, 3.597], [0.0, 1.92, 5.035], [0.0, 0.0, 6.474], [1.92, 0.0, 7.913], [1.92, 1.92, 9.351], [0.0, 1.92, 10.79], [0.0, 3.841, 0.719], [1.92, 3.841, 2.158], [1.92, 5.762, 3.597], [0.0, 5.762, 5.035], [0.0, 3.841, 6.474], [1.92, 3.841, 7.913], [1.92, 5.762, 9.351], [0.0, 5.762, 10.79], [3.841, 0.0, 0.719], [5.762, 0.0, 2.158], [5.762, 1.92, 3.597], [3.841, 1.92, 5.035], [3.841, 0.0, 6.474], [5.762, 0.0, 7.913], [5.762, 1.92, 9.351], [3.841, 1.92, 10.79], [3.841, 3.841, 0.719], [5.762, 3.841, 2.158], [5.762, 5.762, 3.597], [3.841, 5.762, 5.035], [3.841, 3.841, 6.474], [5.762, 3.841, 7.913], [5.762, 5.762, 9.351], [3.841, 5.762, 10.79]]}, "structure_after_relaxing": {"cell_A": [[7.682, 0.0, 0.0], [0.0, 7.682, 0.0], [0.0, 0.0, 11.411]], "symbols": ["Ge", "Ge", "Ge", "Ge", "Si", "Ge", "Ge", "Ge", "Ge", "Ge", "Ge", "Ge", "Si", "Si", "Ge", "Ge", "Ge", "Ge", "Ge", "Si", "Ge", "Ge", "Ge", "Ge", "Ge", "Ge", "Si", "Ge", "Si", "Ge", "Si", "Si"], "positions_A": [[-0.003, -0.003, 0.714], [1.929, -0.002, 2.145], [1.946, 1.925, 3.602], [-0.001, 1.924, 5.05], [-0.009, -0.013, 6.425], [1.902, -0.006, 7.817], [1.918, 1.951, 9.229], [0.001, 1.928, 10.69], [-0.007, 3.845, 0.718], [1.924, 3.844, 2.139], [1.915, 5.759, 3.582], [-0.024, 5.757, 5.019], [0.015, 3.854, 6.445], [1.927, 3.848, 7.796], [1.948, 5.731, 9.248], [-0.021, 5.755, 10.663], [3.846, -0.034, 0.686], [5.754, -0.025, 2.174], [5.736, 1.929, 3.606], [3.843, 1.949, 5.025], [3.849, 0.016, 6.395], [5.779, -0.03, 7.846], [5.764, 1.924, 9.252], [3.841, 1.924, 10.687], [3.85, 3.875, 0.692], [5.759, 3.867, 2.168], [5.766, 5.754, 3.587], [3.863, 5.73, 4.994], [3.824, 3.826, 6.419], [5.754, 3.868, 7.824], [5.736, 5.755, 9.27], [3.862, 5.757, 10.66]]}}, "superlattice_before_relaxing": {"cell_A": [[7.682, 0.0, 0.0], [0.0, 7.682, 0.0], [0.0, 0.0, 33.839]], "symbols": ["Ge", "Si", "Si", "Si", "Ge", "Ge", "Si", "Si", "Ge", "Si", "Si", "Si", "Si", "Si", "Si", "Ge", "Ge", "Si", "Ge", "Si", "Si", "Ge", "Ge", "Ge", "Si", "Si", "Si", "Ge", "Si", "Ge", "Ge", "Si", "Ge", "Si", "Si", "Si", "Ge", "Si", "Si", "Si", "Ge", "Si", "Ge", "Si", "Si", "Si", "Si", "Ge", "Ge", "Ge", "Ge", "Ge", "Si", "Ge", "Ge", "Ge", "Ge", "Ge", "Ge", "Ge", "Si", "Si", "Ge", "Ge", "Ge", "Ge", "Ge", "Si", "Ge", "Ge", "Ge", "Ge", "Ge", "Ge", "Si", "Ge", "Si", "Ge", "Si", "Si", "Ge", "Ge", "Ge", "Ge", "Ge", "Ge", "Ge", "Ge", "Ge", "Ge", "Ge", "Si", "Ge", "Ge", "Si", "Ge"], "positions_A": [[0.014, 0.027, 0.723], [1.917, 0.003, 2.146], [1.931, 1.929, 3.489], [0.032, 1.952, 4.861], [0.014, 7.674, 6.217], [1.946, 7.682, 7.685], [1.9, 1.952, 9.054], [0.029, 1.926, 10.448], [0.01, 3.816, 0.728], [1.944, 3.839, 2.12], [1.901, 5.755, 3.468], [0.009, 5.729, 4.84], [0.038, 3.848, 6.24], [1.918, 3.84, 7.656], [1.952, 5.729, 9.048], [0.033, 5.758, 10.441], [3.827, 7.651, 0.729], [5.766, 7.662, 2.115], [5.751, 1.931, 3.496], [3.809, 1.925, 4.889], [3.826, 0.025, 6.242], [5.736, 0.004, 7.631], [5.784, 1.929, 9.075], [3.81, 1.953, 10.476], [3.83, 3.869, 0.733], [5.737, 3.861, 2.09], [5.782, 5.75, 3.474], [3.834, 5.758, 4.868], [3.805, 3.818, 6.262], [5.765, 3.837, 7.603], [5.727, 5.752, 9.068], [3.807, 5.729, 10.469], [0.014, 0.027, 11.872], [1.917, 0.003, 13.295], [1.931, 1.929, 14.638], [0.032, 1.952, 16.01], [0.01, 3.816, 11.877], [1.944, 3.839, 13.269], [1.901, 5.755, 14.617], [0.009, 5.729, 15.989], [3.827, 7.651, 11.878], [5.766, 7.662, 13.264], [5.751, 1.931, 14.645], [3.809, 1.925, 16.038], [3.83, 3.869, 11.882], [5.737, 3.861, 13.239], [5.782, 5.75, 14.623], [3.834, 5.758, 16.017], [7.679, 7.679, 17.437], [1.929, 7.68, 18.868], [1.946, 1.925, 20.325], [7.681, 1.924, 21.774], [7.673, 7.669, 23.149], [1.902, 7.676, 24.54], [1.918, 1.951, 25.952], [0.001, 1.928, 27.413], [7.675, 3.845, 17.442], [1.924, 3.844, 18.863], [1.915, 5.759, 20.306], [7.658, 5.757, 21.743], [0.015, 3.854, 23.169], [1.927, 3.848, 24.52], [1.948, 5.731, 25.972], [7.661, 5.755, 27.387], [3.846, 7.648, 17.409], [5.754, 7.657, 18.897], [5.736, 1.929, 20.33], [3.843, 1.949, 21.749], [3.849, 0.016, 23.118], [5.779, 7.652, 24.569], [5.764, 1.924, 25.976], [3.841, 1.924, 27.41], [3.85, 3.875, 17.415], [5.759, 3.867, 18.891], [5.766, 5.754, 20.311], [3.863, 5.73, 21.718], [3.824, 3.826, 23.142], [5.754, 3.868, 24.547], [5.736, 5.755, 25.993], [3.862, 5.757, 27.383], [7.679, 7.679, 28.848], [1.929, 7.68, 30.279], [1.946, 1.925, 31.736], [7.681, 1.924, 33.184], [7.675, 3.845, 28.852], [1.924, 3.844, 30.273], [1.915, 5.759, 31.716], [7.658, 5.757, 33.153], [3.846, 7.648, 28.82], [5.754, 7.657, 30.308], [5.736, 1.929, 31.74], [3.843, 1.949, 33.159], [3.85, 3.875, 28.826], [5.759, 3.867, 30.302], [5.766, 5.754, 31.721], [3.863, 5.73, 33.128]]}, "superlattice_after_relaxing": {"cell_A": [[7.682, 0.0, 0.0], [0.0, 7.682, 0.0], [0.0, 0.0, 33.839]], "symbols": ["Ge", "Si", "Si", "Si", "Ge", "Ge", "Si", "Si", "Ge", "Si", "Si", "Si", "Si", "Si", "Si", "Ge", "Ge", "Si", "Ge", "Si", "Si", "Ge", "Ge", "Ge", "Si", "Si", "Si", "Ge", "Si", "Ge", "Ge", "Si", "Ge", "Si", "Si", "Si", "Ge", "Si", "Si", "Si", "Ge", "Si", "Ge", "Si", "Si", "Si", "Si", "Ge", "Ge", "Ge", "Ge", "Ge", "Si", "Ge", "Ge", "Ge", "Ge", "Ge", "Ge", "Ge", "Si", "Si", "Ge", "Ge", "Ge", "Ge", "Ge", "Si", "Ge", "Ge", "Ge", "Ge", "Ge", "Ge", "Si", "Ge", "Si", "Ge", "Si", "Si", "Ge", "Ge", "Ge", "Ge", "Ge", "Ge", "Ge", "Ge", "Ge", "Ge", "Ge", "Si", "Ge", "Ge", "Si", "Ge"], "positions_A": [[-0.004, 0.001, 0.757], [1.921, 0.002, 2.147], [1.926, 1.929, 3.489], [0.038, 1.953, 4.875], [0.016, 7.67, 6.221], [1.945, 7.681, 7.692], [1.9, 1.954, 9.056], [0.032, 1.928, 10.449], [-0.002, 3.84, 0.748], [1.951, 3.837, 2.112], [1.912, 5.751, 3.467], [0.013, 5.726, 4.835], [0.04, 3.851, 6.244], [1.917, 3.842, 7.661], [1.952, 5.727, 9.052], [0.036, 5.758, 10.444], [3.846, 7.699, 0.748], [5.761, 7.668, 2.154], [5.755, 1.934, 3.525], [3.801, 1.927, 4.895], [3.822, 0.026, 6.249], [5.735, 0.004, 7.635], [5.784, 1.931, 9.079], [3.808, 1.958, 10.48], [3.844, 3.822, 0.727], [5.731, 3.853, 2.111], [5.77, 5.746, 3.489], [3.829, 5.756, 4.883], [3.802, 3.816, 6.27], [5.766, 3.838, 7.605], [5.725, 5.751, 9.074], [3.803, 5.726, 10.475], [0.021, 0.03, 11.868], [1.918, 0.006, 13.299], [1.931, 1.923, 14.658], [0.012, 1.921, 16.003], [0.014, 3.815, 11.88], [1.938, 3.838, 13.287], [1.891, 5.762, 14.628], [-0.005, 5.762, 15.998], [3.821, 7.652, 11.874], [5.765, 7.663, 13.242], [5.75, 1.921, 14.625], [3.828, 1.919, 16.03], [3.826, 3.87, 11.896], [5.743, 3.864, 13.239], [5.791, 5.763, 14.606], [3.846, 5.766, 15.986], [7.675, 7.685, 17.405], [1.915, 7.691, 18.867], [1.933, 1.926, 20.333], [7.68, 1.925, 21.789], [7.673, 7.664, 23.147], [1.904, 7.674, 24.534], [1.917, 1.953, 25.944], [0.002, 1.929, 27.412], [7.678, 3.839, 17.396], [1.91, 3.834, 18.857], [1.911, 5.758, 20.291], [7.657, 5.756, 21.735], [0.016, 3.858, 23.169], [1.928, 3.85, 24.512], [1.948, 5.729, 25.966], [7.661, 5.752, 27.386], [3.848, 7.7, 17.436], [5.767, 7.667, 18.897], [5.75, 1.933, 20.333], [3.843, 1.951, 21.739], [3.85, 0.015, 23.107], [5.778, 7.649, 24.564], [5.766, 1.924, 25.968], [3.841, 1.925, 27.401], [3.845, 3.825, 17.428], [5.772, 3.858, 18.875], [5.771, 5.751, 20.293], [3.865, 5.727, 21.701], [3.825, 3.826, 23.133], [5.753, 3.87, 24.541], [5.737, 5.754, 25.989], [3.863, 5.755, 27.372], [7.68, 7.677, 28.849], [1.938, 7.677, 30.275], [1.965, 1.922, 31.732], [7.682, 1.918, 33.135], [7.673, 3.845, 28.861], [1.935, 3.846, 30.275], [1.926, 5.761, 31.723], [7.656, 5.764, 33.134], [3.845, 7.644, 28.804], [5.745, 7.655, 30.298], [5.719, 1.919, 31.735], [3.843, 1.938, 33.185], [3.852, 3.878, 28.816], [5.749, 3.869, 30.308], [5.755, 5.763, 31.725], [3.866, 5.739, 33.155]]}, "run_times": ["r²SCAN+rVV10 relaxation of a strained layer in VASP, 2 runs (32 atoms): 846 to 2,574 s each on 16 vCPUs (AMD EPYC, Intel Xeon).", "r²SCAN and HSE06 levels of a strained layer in VASP, 2 runs (32 atoms): 1,617 to 2,176 s each on 16 vCPUs (AMD EPYC).", "r²SCAN levels of a strained layer, without and with spin–orbit coupling, in VASP, 2 runs (32 atoms): 429 to 1,353 s each on 16 vCPUs (AMD EPYC, Intel Xeon).", "r²SCAN relaxation of the superlattice in VASP (96 atoms): 840 s on 60 vCPUs (AMD EPYC)."]}